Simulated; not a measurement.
{"formula": "MgSnF6", "space_group": "P312", "property": "effective masses", "method": {"name": "r²SCAN without spin–orbit coupling or phonons, as the bare bands' conductivity masses, averaged over each edge's carriers at 300 K", "program": "The DFT code and BoltzTraP2 26.3.1", "known_error": "We have no test on bands as narrow as its holes', whose masses depend strongly on the functional, and whose real carriers often hop as small polarons, while in our tests the electrons' masses of 12 semiconductors were 8% off HSE06's."}, "notes": ["A carrier's mass is the harmonic mean over directions.", "The distance to the next band is the least at one k-point, among the states within 0.1 eV of the edge.", "The remaining notes are on the crystal's structure and ground state.", "The gap of a halide in r²SCAN is typically 25 to 35% too narrow, by our tests."], "caution": "The crystal's structure or ground state is in some doubt; see the notes after the results.", "values": {"electron_mass_mₑ": 0.64, "electron_masses_by_direction_mₑ": {"in the ab plane": 0.65, "along c": 0.62}, "electron_density_of_states_mass_mₑ": 0.63, "effective_density_of_conduction_states_at_300_K_per_cm3": 1.3e+19, "conduction_bottom_at": "Γ", "distance_to_the_next_conduction_band_eV": "over 5", "hole_mass_mₑ": 9.6, "hole_masses_by_direction_mₑ": {"in the ab plane": 8.6, "along c": 13}, "hole_density_of_states_mass_mₑ": 18, "effective_density_of_valence_states_at_300_K_per_cm3": 2e+21, "valence_top_at": "A", "distance_to_the_next_valence_band_eV": 0.0}, "structure": {"cell": {"a": 4.941, "c": 4.707}, "sites": [["Mg", "1a", 0, 0, 0], ["Sn", "1d", "1/3", "2/3", 0.5], ["F", "6l", 0.0217, 0.3343, 0.2522]], "relaxed_in": "r²SCAN", "starting_structure": "a calculated one from the Alexandria database"}, "ground_state": {"method": "r²SCAN", "program": "dft", "energy_above_hull_meV_per_atom": 17, "magnetic_order": "none"}, "notes_on_the_results": {"notes": ["Electrons, whose edge lies at Γ: 0.65 mₑ in the ab plane and 0.62 along c, with a harmonic mean of 0.64. Their density-of-states mass, with all bands and valleys, is 0.63 mₑ. At the edge's own wavevector, the next band lies 6.46 eV higher. Among the states within 0.1 eV of the edge, that vertical distance falls to about 6.00 eV.", "Two bands meet at the valence top, to within 5 meV.", "The remaining notes are on the crystal's structure and ground state.", "The crystal lies 17 meV per atom above another structure of this formula, one from the Materials Project in space group R-3."]}, "run_times": {"this_property": ["r²SCAN single point with band energies, 4 runs (8 atoms, 5×5×5 k-mesh): from 5 s (bands at 88 k-points) to 26 s (bands at 289 k-points) on 4 vCPUs, summing to 43 s.", "r²SCAN single point with band energies, 2 runs (8 atoms, 5×5×5 k-mesh, bands at 320 k-points): 7 to 9 s each on 16 vCPUs (AMD EPYC).", "BoltzTraP2, band interpolation and Boltzmann transport (8 atoms, 8 bands, 374 irreducible k-points): 12 s on 4 vCPUs (Intel Xeon).", "Together these used 7.9 vCPU-minutes."]}}